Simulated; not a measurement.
{"formula": "Ca3Sb2", "space_group": "P-3m1", "property": "relaxed structure and formation energy", "method": {"name": "r²SCAN+rVV10", "program": "dft", "known_error": "On compounds with a large volume per atom in our tests, it missed measured formation enthalpies by 0.06 eV per atom and volumes by 1.7% on average. Its competing phases and elements may have used one too. Put on one zero, their energies agreed within 0.13 meV per atom in nine of ten, but about one magnetic run in fifty ended in another state."}, "notes": ["A learned potential took the relaxation's first steps, and DFT finished it. No distortion of lower symmetry was looked for, except any that an order of spins or orbitals brings, so the crystal may be unstable against one.", "The values with spin–orbit coupling rest on a further run, with no atom moved. All the others leave it out.", "The hull is built from a list of measured and predicted phases of these elements, in the same method. Most of those were relaxed by a learned potential and then loosely by DFT, which in a few left the potential's cell as it was.", "A label such as Ca1 counts that element's sites, in the structure's order.", "The formation energy is relative to fcc Ca and rhombohedral Sb.", "Without spin–orbit coupling, a narrow gap in r²SCAN+rVV10 of a compound of Sb, Te, Hg or Tl can be too wide as well as too narrow."], "values": {"formation_energy_eV_per_atom": -1.187, "energy_above_hull_meV_per_atom": 31, "cohesive_energy_eV_per_atom": 3.63, "band_gap_eV": 1.06, "gap_is_direct": false, "least_direct_gap_eV": 1.78, "density_g_per_cm3": 3.62, "volume_Å3_per_atom": 33.38, "magnetic_order": "none", "formation_energy_with_spin_orbit_eV_per_atom": -1.187, "band_gap_with_spin_orbit_eV": 1.02, "least_direct_gap_with_spin_orbit_eV": 1.74, "dimensions_of_bonding": 3, "is_polar": false, "nearest_neighbours_Å": {"Ca–Sb": 3.08}, "neighbours": {"Ca1": "6 Sb at 3.38 Å and 6 Ca at 3.86 Å", "Ca2": "4 Sb (3 at 3.08 and 1 at 3.24 Å) and 6 Ca (3 at 3.81 and 3 at 3.86 Å)", "Sb": "7 Ca (3 at 3.08, 1 at 3.24 and 3 at 3.38 Å)"}, "lowest_mixture_of_other_formulas": [{"formula": "Ca16Sb11", "space_group": "P-42_1m", "share_of_atoms": 0.771, "formation_energy_eV_per_atom": -1.224, "structure_is_from": "Alexandria"}, {"formula": "Ca5Sb3", "space_group": "Pnma", "share_of_atoms": 0.229, "formation_energy_eV_per_atom": -1.196, "structure_is_from": "the Materials Project"}], "energy_above_that_mixture_meV_per_atom": 31}, "measured": ["Measured: formation enthalpy -728 kJ/mol (La2O3 type (D5_2), 298 K).", "Measured: formation enthalpy -728 kJ/mol (hexagonal, 298 K)."], "structure": {"cell": {"a": 5.123, "c": 7.342}, "sites": [["Ca", "1a", 0, 0, 0], ["Ca", "2d", "1/3", "2/3", 0.337], ["Sb", "2d", "1/3", "2/3", 0.7779]], "relaxed_in": "r²SCAN+rVV10", "before_relaxation": {"source": "a guess, made by putting other elements into another crystal's structure, and relaxing or resizing it with learned potentials", "space_group": "P-3m1", "cell": {"a": 5.172, "c": 7.31}, "sites": [["Ca", "1a", 0, 0, 0], ["Ca", "2d", "1/3", "2/3", 0.3319], ["Sb", "2d", "1/3", "2/3", 0.7794]]}}, "notes_on_the_results": {"notes": ["Another structure of this formula, one built by analogy with a form of Ca₂CdSb₂, in space group Pnma, lies 28 meV per atom below the crystal. That structure has a formation energy of −1.215 eV per atom and 31.8 Å³ per atom, and is listed with 20 atoms in its primitive cell. On its own mesh of k-points, that structure's gap is 1.0 eV in r²SCAN+rVV10.", "The relaxed crystal is itself among the listed phases, one built by analogy with a form of Mg₃Sb₂.", "No moments survive from a start with parallel spins.", "The band gap is indirect, from Γ to K. The least direct gap lies at Γ."]}, "run_times": {"relaxation_and_ground_state": ["The learned potential PET-MAD, first guess at the structure, which DFT may not use (5 atoms): 22 s on 4 vCPUs (Intel Xeon).", "r²SCAN+rVV10 single point, 3 runs (5 atoms): from 4 s (36 k-points) to 8 s (288 k-points) on 4 vCPUs (AMD EPYC), summing to 18 s.", "r²SCAN+rVV10 relaxation (5 atoms, 75 k-points, 4 steps): 7 s on 4 vCPUs (AMD EPYC).", "r²SCAN+rVV10 single point with band energies, 2 runs (5 atoms, 75 k-points): 6 s (bands at 16 k-points) and 13 s (bands at 61 k-points) on 4 vCPUs (AMD EPYC).", "r²SCAN+rVV10+SOC single point with band energies (5 atoms, 36 k-points, bands at 10 k-points): 11 s on 4 vCPUs (AMD EPYC).", "Together these used 5.1 vCPU-minutes."]}}